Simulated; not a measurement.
{"formula": "MgIrSn", "space_group": "Pnma", "property": "relaxed structure and formation energy", "method": {"name": "r²SCAN", "program": "our DFT code", "known_error": "On alloys and other crystals with few anions or none in our tests, it missed measured formation enthalpies by 0.05 eV per atom and volumes by 1.5% on average. Its competing phases and elements may have used any of our builds. Put on one zero, their energies agreed within 0.13 meV per atom in nine of ten, but about one magnetic run in fifty ended in another state."}, "notes": ["A learned potential took the relaxation's first steps, and DFT finished it. No distortion of lower symmetry was looked for, except any that an order of spins or orbitals brings, so the crystal may be unstable against one.", "The values with spin–orbit coupling rest on a further run, with no atom moved. All the others leave it out. In our tests on six compounds, our DFT code and VASP differed by 0.01 eV per atom on average in the coupling's effect on the formation energy.", "The hull is built from a list of measured and predicted phases of these elements, in the same method. Most of those were relaxed by a learned potential and then loosely by DFT, which in a few left the potential's cell as it was.", "In our tests the cohesive energies of 22 transition metals missed by 0.4 eV per atom on average, and a compound carries its elements' errors in proportion.", "The states at the Fermi level are averaged over about 0.1 eV.", "The formation energy is relative to hcp Mg, fcc Ir and grey Sn.", "r²SCAN puts grey tin, the reference for Sn, about 0.1 eV per atom too far below white tin, the metal (against the real difference in Mehl et al., arXiv:2010.07168). So a metal's formation energy can be about 0.1 eV too high for each Sn atom, as our fit to measured intermetallics also finds, with a wide scatter. That changes its energy above the hull only where elemental Sn is a competing phase."], "values": {"formation_energy_eV_per_atom": -0.41, "energy_above_hull_meV_per_atom": 0, "cohesive_energy_eV_per_atom": 4.44, "band_gap_eV": 0.0, "states_at_fermi_level_per_eV_per_atom": 0.35, "unenhanced_sommerfeld_coefficient_mJ_per_K2_per_mol_of_atoms": 0.83, "density_g_per_cm3": 8.98, "volume_Å3_per_atom": 20.66, "magnetic_order": "none", "formation_energy_with_spin_orbit_eV_per_atom": -0.394, "band_gap_with_spin_orbit_eV": 0.0, "states_at_fermi_level_with_spin_orbit_per_eV_per_atom": 0.36, "dimensions_of_bonding": 3, "is_polar": false, "nearest_neighbours_Å": {"Ir–Sn": 2.62, "Mg–Ir": 2.74}, "neighbours": {"Mg": "4 Ir (1 at 2.74, 2 at 2.75 and 1 at 2.80 Å) and 6 Sn at 2.95 to 3.34 Å", "Ir": "4 Sn (1 at 2.62, 1 at 2.68 and 2 at 2.69 Å), 4 Mg (1 at 2.74, 2 at 2.75 and 1 at 2.80 Å) and 2 Ir at 3.04 Å", "Sn": "4 Ir (1 at 2.62, 1 at 2.68 and 2 at 2.69 Å) and 6 Mg at 2.95 to 3.34 Å"}, "lowest_mixture_of_other_formulas": [{"formula": "Mg2IrSn", "space_group": "P6_3/mmc", "share_of_atoms": 0.5, "formation_energy_eV_per_atom": -0.452, "structure_is_from": "OQMD"}, {"formula": "IrSn2", "space_group": "Fm-3m", "share_of_atoms": 0.25, "formation_energy_eV_per_atom": -0.298, "structure_is_from": "the Materials Project"}, {"formula": "Mg2Ir3Sn", "space_group": "P-3m1", "share_of_atoms": 0.25, "formation_energy_eV_per_atom": -0.427, "structure_is_by_analogy": true}], "energy_above_that_mixture_meV_per_atom": -2}, "structure": {"cell": {"a": 8.741, "b": 4.476, "c": 6.335}, "sites": [["Mg", "4c", 0.1248, 0.25, 0.2286], ["Ir", "4c", 0.3827, 0.25, 0.9816], ["Sn", "4c", 0.1554, 0.25, 0.7119]], "relaxed_in": "r²SCAN", "before_relaxation": {"source": "a calculated one from the Alexandria database", "space_group": "Pnma", "cell": {"a": 8.858, "b": 4.489, "c": 6.351}, "sites": [["Mg", "4c", 0.1239, 0.25, 0.2258], ["Ir", "4c", 0.3835, 0.25, 0.9826], ["Sn", "4c", 0.1539, 0.25, 0.7167]]}}, "notes_on_the_results": {"notes": ["Another structure of this formula, one from OQMD in space group F-43m, lies 14 meV per atom above the crystal.", "No lower state came from starting with parallel spins."]}, "run_times": {"relaxation_and_ground_state": ["The learned potential PET-MAD, first guess at the structure, which DFT may not use (12 atoms): 11 s on 4 vCPUs (AMD EPYC).", "Our DFT code, r²SCAN single point, 5 runs (12 atoms): from 10 s (120 k-points, light settings) to 24 s (336 k-points) on 4 vCPUs (AMD EPYC), summing to 84 s.", "Our DFT code, r²SCAN relaxation, 2 runs (12 atoms): 12 s (144 k-points, 6 steps) and 16 s (336 k-points, 5 steps) on 16 vCPUs (AMD EPYC).", "Our DFT code, r²SCAN single point with band energies (12 atoms, 200 k-points, bands at 180 k-points): 12 s on 16 vCPUs (AMD EPYC).", "Our DFT code, r²SCAN single point with density of states (12 atoms, 108 k-points, 864-point k-mesh for the density of states): 12 s on 16 vCPUs (AMD EPYC).", "Our DFT code, r²SCAN+SOC single point with density of states (12 atoms, 108 k-points, 864-point k-mesh for the density of states): 36 s on 16 vCPUs (AMD EPYC).", "Together these used 30 vCPU-minutes."]}}